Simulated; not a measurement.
{"formula": "In7AlSb8", "space_group": "F-43m", "property": "vacancy", "of": {"defect": "Sb vacancy", "site": ["Sb", "16e", 0.875, 0.875, 0.875], "charge": 0}, "method": {"name": "r²SCAN+rVV10 supercell, relaxed in a fixed cell", "program": "dft", "known_error": "In 25 pure metals the vacancy's energy was 0.3 eV from the measured one on average and up to 1.1 eV off, and five vacancies other than O's in compounds with a gap were 0.2 to 1.1 eV too low; no alloy or metallic compound was checked, and of magnetic compounds only two oxides, whose O vacancies were 0.3 and 0.9 eV too high."}, "notes": ["It is in a supercell of 64 atoms that repeats every 12.9 Å.", "In the compound the chemical potential of Sb is at most its element's, and wherever it is lower, the vacancy costs less by as much.", "Only the neutral defect was calculated, though in a crystal with a gap a charged one may cost less.", "An element's sites are numbered in the order in which the structure lists them.", "The values leave out spin–orbit coupling.", "The remaining notes are on the crystal's structure and ground state.", "The ground state's two gaps alone don't show whether spin–orbit coupling has inverted the bands.", "With spin–orbit coupling a gap in r²SCAN+rVV10 is usually too narrow, unless the bands are inverted, so it needn't be nearer the real one than the gap without."], "caution": "The crystal's structure or ground state is in some doubt; see the notes after the results.", "values": {"formation_energy_with_its_atom_put_in_its_element_eV": 2.67, "the_same_with_no_atom_moved_eV": 3.21, "element_as": "rhombohedral Sb (space group R-3m)", "change_of_net_moment_muB": null}, "structure": {"cell": {"a": 12.947}, "sites": [["In", "4a", 0, 0, 0], ["In", "24g", 0.0008, 0.25, 0.25], ["Al", "4b", 0.5, 0.5, 0.5], ["Sb", "16e", 0.3792, 0.3792, 0.3792], ["Sb", "16e", 0.875, 0.875, 0.875]], "relaxed_in": "r²SCAN+rVV10", "starting_structure": "an ordered model of a disordered alloy, made by putting other elements into a structure from the Materials Project or the Crystallography Open Database and relaxing it with the learned potential PET-OMat"}, "ground_state": {"method": "r²SCAN+rVV10", "program": "dft", "energy_above_hull_meV_per_atom": 5, "magnetic_order": "none"}, "notes_on_the_results": {"notes": ["Of the sites that DFT relaxed, the cheapest is Sb2. In the unrelaxed cell, electrons or holes crowd the bands, for which our own rough estimate has taken 0.19 eV off. Without such corrections, relaxing gains 0.74 eV.", "Relaxing moves the nearest atoms: 4 In by 0.34 to 1.05 Å inwards. The distances that shorten by 0.4 Å or more, to under 3.6 Å, are 3 In–In from 4.58 to 3.41 Å.", "It has a moment of 0.80 μB. This cell's electrons don't divide between the spins in whole numbers, as a lone defect's would, so its moment is unsure. The crystal's gap in r²SCAN+rVV10 is 0.34 eV, and the vacancy leaves 1.0 electrons in it, about 0.1 eV above the valence band (from 0.1 to 0.6 eV in this cell), and 1.0 empty states in it, about 0.2 eV above the valence band (from 0.1 to 0.6 eV in this cell).", "The final run's finer k-points raised the vacancy's energy by 0.35 eV, which is included. A learned potential (PET-OMat) gave DFT its first guesses, and found no other low minimum by pushing the atoms around this vacancy. From the undistorted crystal, DFT reached the same energy. Also relaxed: Sb1, 0.39 eV higher (its largest move is In's 0.63 Å, its shortest new contact is In–In at 3.47 Å and its highest filled level lies about 0.2 eV above the valence band).", "The remaining notes are on the crystal's structure and ground state.", "In r²SCAN+rVV10, a gap as narrow as this crystal's is often half the real one, or less."]}, "run_times": {"this_property": ["The learned potential PET-OMat, relaxations of a supercell with a vacancy (63 atoms, 2 defect positions): 29 s on 16 vCPUs (Intel Xeon).", "r²SCAN+rVV10 relaxation in a fixed cell, 9 runs (4 k-points): from 27 s (63 atoms, 5 steps) to 51 s (63 atoms, 9 steps) on 16 vCPUs (AMD EPYC), summing to 5.3 min.", "r²SCAN+rVV10 single point, 11 runs (63 atoms, spin-polarised): from 27 s (4 k-points) to 2.2 min (3×3×3 k-mesh) on 16 vCPUs (AMD EPYC), summing to 7.7 min.", "r²SCAN+rVV10 single point, 2 runs (16 atoms): 13 s (16 k-points) and 23 s (108 k-points) on 4 vCPUs (AMD EPYC).", "Together these used 3.6 vCPU-hours.", "Its runs, timed or not, include those on the perfect crystal, but not any shared ones behind its element's energy."]}}